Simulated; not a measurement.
{"formula": "CrRu2Ir", "space_group": "P4/mmm", "property": "electric field gradients and quadrupole couplings", "method": {"name": "r²SCAN", "program": "dft", "known_error": "These runs use the DFT code's usual PAW data, as the ground state did."}, "notes": ["The gradients are for atoms at rest. Vzz is the tensor's principal value of largest size. A coupling is the size of eQVzz/h, for the isotope's tabulated quadrupole moment Q (Stone, IAEA, INDC(NDS)-0833, 2021).", "Spin–orbit coupling is left out, which can move the gradients at and beside Ir. In our tests it moved some heavy elements' by next to nothing, and Bi's in Bi₂Se₃ by over half.", "The gradients are those of the magnetic state, whose order, uneven filling of the orbitals or slight distortion can give a site a gradient or an asymmetry that the structure's symmetry forbids. Where it makes a site's atoms differ, the largest is given. An NQR line leaves out the hyperfine field of that order, which would split it.", "The remaining notes are on the crystal's structure and ground state.", "r²SCAN puts the magnetic metals Cr, Fe and Co too low in energy beside many of their compounds, so one that has been made can seem unstable, most of all where that element is among its competing phases.", "The magnetic orders were compared without spin–orbit coupling, which is strong on Ru, and can change which is lowest.", "r²SCAN can give a metal moments that are too large, or that the real one lacks, and can choose the wrong order."], "caution": "Some of these results are doubtful; see the notes after them.", "structure": {"cell": {"a": 3.782, "c": 3.819}, "sites": [["Cr", "1a", 0, 0, 0], ["Ru", "2e", 0, 0.5, 0.5], ["Ir", "1c", 0.5, 0.5, 0]], "relaxed_in": "r²SCAN", "starting_structure": "a calculated one from the Alexandria database"}, "values": {"sites": {"Cr": {"Vzz_1e21_V_per_m2": 0.2, "asymmetry": 0.0, "isotope": "53Cr", "quadrupole_coupling_size_MHz": 0.74, "highest_NQR_line_MHz": 0.37}, "Ru": {"Vzz_1e21_V_per_m2": 2.23, "asymmetry": 0.91, "isotope": "101Ru", "quadrupole_coupling_size_MHz": 24.8, "highest_NQR_line_MHz": 6.66}, "Ir": {"Vzz_1e21_V_per_m2": -6.0, "asymmetry": 0.0, "Vzz_axis": "along c", "isotope": "191Ir", "quadrupole_coupling_size_MHz": 118, "highest_NQR_line_MHz": 59.2}}}, "ground_state": {"method": "r²SCAN", "program": "dft", "energy_above_hull_meV_per_atom": 87, "magnetic_order": "ferrimagnetic"}, "notes_on_the_results": {"notes": ["By Löwdin's projections in the DFT code, Ir's d orbitals hold 7.87 electrons, and dxy + dx²−y² − (dxz + dyz)/2 − dz² is +0.05, with z along the axis of Vzz. These counts move charge from anions to cations, so they compare only between sites with like neighbours, and to about 0.03 electron. A positive imbalance makes Vzz more positive, but uneven p orbitals, which aren't counted, often outweigh it.", "The gradient at Ir is less sure than the known error says.", "At Cr and Ru, a coarser mesh of k-points may change the gradient by up to a quarter, or by 0.04 × 10²¹ V/m² where it is small.", "Where the asymmetry is near 1, Vzz's sign and axis say little."]}, "run_times": {"this_property": ["r²SCAN single point with electric field gradients (4 atoms, 17,640 k-points, spin-polarised): 31 s on 16 vCPUs (AMD EPYC).", "r²SCAN single point with electric field gradients on a coarser k-mesh as a check (4 atoms, 6,750 k-points, spin-polarised): 3.4 min on 4 vCPUs (Intel Xeon).", "r²SCAN single point (4 atoms, 3,920 k-points, spin-polarised): 42 s on 4 vCPUs (AMD EPYC).", "Together these used 25 vCPU-minutes."]}}